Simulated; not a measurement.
{"formula": "Ca(N3)2", "space_group": "Fddd", "property": "point defect", "of": {"defect": "O on N's site", "site": ["N", "32h", 0.0261, 0.3065, 0.9986]}, "method": {"name": "HSE06 supercell at one k-point, with the atoms held where r²SCAN left them after a search in PBEsol, and corrected for its size", "program": "VASP 6.6.1, with our DFT code for the band gap and the permittivities, and pydefect 0.10.1 for the correction", "known_error": "Twenty donors' levels were 0.13 eV from measured ones on average, but the eight deeper than 0.1 eV were 0.3 off and the worst 1.2."}, "notes": ["Only the nearest neighbours are listed, so longer bonds may be left out.", "The remaining notes are on the crystal's structure and ground state.", "r²SCAN makes azides too stable beside N₂. So an azide can seem stable though the real one would release energy by giving off N₂.", "The gap in r²SCAN is typically 20 to 30% too narrow, by our tests."], "caution": "Some of these results are doubtful; see the notes after them.", "structure": {"origin_choice": 2, "cell": {"a": 5.909, "b": 11.049, "c": 11.28}, "sites": [["Ca", "8a", 0.125, 0.125, 0.125], ["N", "16g", 0.125, 0.125, 0.4994], ["N", "32h", 0.0261, 0.3065, 0.9986]], "relaxed_in": "r²SCAN", "starting_structure": "a calculated one from the Materials Project"}, "values": {"host_band_gap_eV": 4.77, "stable_charges": [1, 0, -1], "transition_levels": [{"charges": "+1/0", "above_valence_band_eV": 1.94, "below_conduction_band_eV": 2.82}, {"charges": "0/-1", "above_valence_band_eV": 2.82, "below_conduction_band_eV": 1.95}]}, "ground_state": {"method": "r²SCAN", "program": "our DFT code", "energy_above_hull_meV_per_atom": 86, "magnetic_order": "none"}, "notes_on_the_results": {"notes": ["Charges from +1 to −3 were calculated, in a supercell of 56 atoms whose images lie 9.9 Å apart. There, at one mean-value k-point, away from Γ, VASP relaxed 18 defect structures with PBEsol, and then, with r²SCAN, the best at each charge that the defect held. A relaxation stops, often at its first step in the second functional, once it is predicted to gain under 4 meV more in the first or 8 meV in the second, and that gain is counted. One that runs out of steps may have up to 50 meV left. The size correction (after Kumagai and Oba) uses a static permittivity of 5.1 to 9.6 by axis. Of two sites it is on the one that is lowest at a charge of +1, by 4.43 eV in PBEsol. Its other charges were started only there, and on another site its levels may differ.", "VASP then ran HSE06 on four of the defect's structures and on the perfect cell, with the atoms held. Those are the states that were stable in r²SCAN or might become so, and the hybrid hasn't tested any other charge. The valence-band top is the perfect cell's highest level, moved by r²SCAN's step from its k-point to the true top, and the gap of 4.8 eV is HSE06's by our DFT code.", "As the Fermi level rises through the gap, the defect's charge goes from +1 to 0, then −1. (+1/0) lies 1.94 eV above the valence-band top and 2.82 eV below the conduction-band bottom. (0/−1) lies 2.82 eV above the valence-band top and 1.95 eV below the conduction-band bottom.", "Counting from the valence-band top, the study from r²SCAN's energies, in the same gap, has (+1/0) at 1.79 eV; (0/−1) at 2.55 eV.", "At a charge of +1, it has 1 N at 1.19 Å, where N had 1 N at 1.17 Å. At a charge of 0, with one unpaired electron and 95% of the atoms' spin on two N and one O, it has 1 N at 1.31 Å, where N had 1 N at 1.17 Å. At a charge of −1, it has 1 N at 2.03 Å and 2 Ca at 2.11 to 2.14 Å, where N had 1 N at 1.17 Å, and lies 0.4 Å off the site, and one N atom has moved 0.7 Å off its site.", "At a charge of −1, HSE06 leaves a force of 1.0 eV/Å, net of any in the perfect cell, on an atom, so that state might gain up to some tenths of an eV by relaxing.", "HSE06 often makes so wide a gap too narrow, by a few tenths of an eV or, in the widest, by over 2 eV, so levels may lie further from one edge or both than is given, and one just inside the true gap may be missed.", "The remaining notes are on the crystal's structure and ground state.", "Learned potentials relaxed some other structures of this formula and put them higher, and DFT didn't calculate them, so one may still be lower."]}, "run_times": {"this_property": ["Our DFT code, r²SCAN single point (14 atoms, 45 k-points): 6 s on 4 vCPUs (Intel Xeon Platinum 8259CL).", "Our DFT code, HSE06 single point with band energies (14 atoms, 45 k-points, bands at 4 k-points): 38 s on 16 vCPUs (AMD EPYC).", "Our DFT code, r²SCAN single point with band energies (14 atoms, 5×5×5 k-mesh, bands at 4 k-points): 9 s on 4 vCPUs (AMD EPYC).", "Our DFT code, r²SCAN DFPT Γ-point phonons, permittivity and Born charges with their ground state (14 atoms, 45 k-points, further k-points of its own for the field's response): 15 s on 16 vCPUs (AMD EPYC).", "pydefect, finite-size charge corrections, 23 runs: 2 to 3 s each on 4 vCPUs (AMD EPYC), summing to 55 s.", "Its runs, timed or not, include those on the perfect crystal, and the semilocal search for the defect's structures."]}}